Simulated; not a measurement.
{"formula": "K2Cu2ThTe4", "space_group": "C2/m", "property": "electric field gradients and quadrupole couplings", "method": {"name": "r²SCAN+rVV10", "program": "dft", "known_error": "In our tests on 74 crystals, 83 quadrupole couplings of various elements lay typically 10% from the measured ones, and within 25% four times in five, though small ones can be far off."}, "notes": ["The gradients are for atoms at rest. Vzz is the tensor's principal value of largest size. A coupling is the size of eQVzz/h, for the isotope's tabulated quadrupole moment Q (Stone, IAEA, INDC(NDS)-0833, 2021). A site's number counts its element's sites in the structure's order.", "Spin–orbit coupling is left out, which can move the gradients at and beside Th and Te. In our tests it moved some heavy elements' by next to nothing, and Bi's in Bi₂Se₃ by over half.", "We haven't compared a gradient at Th with measurement, so the known error doesn't cover it.", "The remaining notes are on the crystal's structure and ground state.", "r²SCAN+rVV10 puts Cu's and Ag's filled d levels too high, so such a compound's gap is typically 0.6 to 1.1 eV too narrow, and can close."], "caution": "Some of these results are doubtful; see the notes after them.", "values": {"sites": {"K": {"Vzz_1e21_V_per_m2": -0.55, "asymmetry": 0.18, "isotope": "39K", "quadrupole_coupling_size_MHz": 0.8, "highest_NQR_line_MHz": 0.402}, "Cu": {"Vzz_1e21_V_per_m2": 1.61, "asymmetry": 0.47, "Vzz_axis": "at 33° to its shortest bond (to Te)", "isotope": "63Cu", "quadrupole_coupling_size_MHz": 8.59, "highest_NQR_line_MHz": 4.45}, "Th": {"Vzz_1e21_V_per_m2": 6.01, "asymmetry": 1.0, "isotope": "229Th", "quadrupole_coupling_size_MHz": 452, "highest_NQR_line_MHz": 120}, "Te1": {"Vzz_1e21_V_per_m2": -14.7, "asymmetry": 0.08}, "Te2": {"Vzz_1e21_V_per_m2": 13.2, "asymmetry": 0.15}}}, "structure": {"cell": {"a": 15.926, "b": 4.374, "c": 8.368, "beta": 109.77}, "sites": [["K", "4i", 0.137, 0, 0.5614], ["Cu", "4i", 0.3204, 0, 0.0073], ["Th", "2a", 0, 0, 0], ["Te", "4i", 0.2055, 0, 0.1835], ["Te", "4i", 0.4778, 0, 0.249]], "relaxed_in": "r²SCAN+rVV10", "starting_structure": "a calculated one from the Alexandria database"}, "ground_state": {"method": "r²SCAN+rVV10", "program": "dft", "energy_above_hull_meV_per_atom": 7, "magnetic_order": "none"}, "notes_on_the_results": {"notes": ["By Löwdin's projections, Cu's d orbitals hold 9.84 electrons, and dxy + dx²−y² − (dxz + dyz)/2 − dz² is +0.02, with z along the axis of Vzz. These counts move charge from anions to cations, so they compare only between sites with like neighbours, and to about 0.03 electron. A positive imbalance makes Vzz more positive, but uneven p orbitals, which aren't counted, often outweigh it.", "Where the asymmetry is near 1, Vzz's sign and axis say little."]}, "run_times": {"this_property": ["r²SCAN+rVV10 single point with electric field gradients (9 atoms, 144 k-points): 54 s on 4 vCPUs (Intel Xeon).", "r²SCAN+rVV10 single point (9 atoms, 144 k-points): 74 s on 4 vCPUs (Intel Xeon).", "Together these used 8.5 vCPU-minutes."]}}